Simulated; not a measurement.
{"formula": "Ba3In2MoO9", "space_group": "P-3m1", "property": "relaxed structure and formation energy", "method": {"name": "r²SCAN", "program": "dft", "known_error": "On oxides and halides in our tests, it missed measured formation enthalpies by 0.07 eV per atom and volumes by 1% on average. Its competing phases and elements may have used any of our builds. Put on one zero, their energies agreed within 0.13 meV per atom in nine of ten, but about one magnetic run in fifty ended in another state."}, "notes": ["A learned potential took the relaxation's first steps, and DFT finished it. No distortion of lower symmetry was looked for, except any that an order of spins or orbitals brings, so the crystal may be unstable against one.", "The hull is built from a list of measured and predicted phases of these elements, in the same method. Most of those were relaxed by a learned potential and then loosely by DFT, which in a few left the potential's cell as it was.", "In our tests the cohesive energies of 22 transition metals missed by 0.4 eV per atom on average, and a compound carries its elements' errors in proportion.", "A label such as Ba1 counts that element's sites, in the structure's order.", "The formation energy is relative to bcc Ba, tetragonal In, bcc Mo and O₂ molecules.", "The relaxed crystal is itself among the listed phases, one from the Materials Project.", "The gap in r²SCAN is typically 20 to 30% too narrow, by our tests."], "values": {"formation_energy_eV_per_atom": -2.529, "energy_above_hull_meV_per_atom": 8, "cohesive_energy_eV_per_atom": 5.34, "band_gap_eV": 2.04, "gap_is_direct": false, "least_direct_gap_eV": 2.08, "density_g_per_cm3": 6.77, "volume_Å3_per_atom": 14.42, "magnetic_order": "none", "dimensions_of_bonding": 3, "is_polar": false, "nearest_neighbours_Å": {"Mo–O": 1.93, "In–O": 2.08, "Ba–O": 2.83}, "neighbours": {"Ba1": "12 O (6 at 2.94 and 6 at 2.96 Å) [BaO₁₂ cuboctahedron]", "Ba2": "12 O (3 at 2.83, 6 at 2.96 and 3 at 3.04 Å) [BaO₁₂ cuboctahedron]", "In": "6 O (3 at 2.08 and 3 at 2.23 Å) [InO₆ octahedron]", "Mo": "6 O at 1.93 Å [MoO₆ octahedron]", "O1": "2 In at 2.08 Å (180° apart) and 4 Ba (2 at 2.83 and 2 at 2.94 Å)", "O2": "1 Mo at 1.93 Å, 1 In at 2.23 Å (Mo–O–In 179°) and 4 Ba (3 at 2.96 and 1 at 3.04 Å)"}, "shortest_distances_of_other_pairs_Å": {"Ba–In": 3.47, "Ba–Mo": 3.6}, "lowest_mixture_of_other_formulas": [{"formula": "Ba2MoO5", "space_group": "Pna2_1", "share_of_atoms": 0.533, "formation_energy_eV_per_atom": -2.823, "structure_is_by_analogy": true}, {"formula": "BaIn2O4", "space_group": "P2_1/m", "share_of_atoms": 0.467, "formation_energy_eV_per_atom": -2.17, "structure_is_from": "OQMD"}], "energy_above_that_mixture_meV_per_atom": -10}, "structure": {"cell": {"a": 5.888, "c": 7.204}, "sites": [["Ba", "1a", 0, 0, 0], ["Ba", "2d", "1/3", "2/3", 0.3145], ["In", "2d", "1/3", "2/3", 0.8326], ["Mo", "1b", 0, 0, 0.5], ["O", "3e", 0.5, 0, 0], ["O", "6i", 0.1552, 0.8448, 0.6521]], "relaxed_in": "r²SCAN", "before_relaxation": {"source": "a calculated one from the Materials Project", "space_group": "P-3m1", "cell": {"a": 5.958, "c": 7.32}, "sites": [["Ba", "1a", 0, 0, 0], ["Ba", "2d", "1/3", "2/3", 0.3167], ["In", "2d", "1/3", "2/3", 0.8344], ["Mo", "1b", 0, 0, 0.5], ["O", "3e", 0.5, 0, 0], ["O", "6i", 0.1557, 0.8443, 0.6528]]}}, "notes_on_the_results": {"notes": ["Through its 12 O, Ba1 shares faces with 6 Ba, 6 In and 2 Mo, and corners with 12 Ba. Through its 12 O, Ba2 shares faces with 6 Ba, 5 In and 3 Mo, and corners with 12 Ba. Through its 6 O, In shares faces with 8 Ba, and corners with 3 In (In–O–In 180°) and 3 Mo. Through its 6 O, Mo shares faces with 8 Ba, and corners with 6 In.", "The crystal lies 8 meV per atom above another structure of this formula, one built by analogy with a form of Ba₃In₂WO₉, in space group Immm. That structure has a formation energy of −2.537 eV per atom and 14.4 Å³ per atom, and is listed with 30 atoms in its primitive cell. On its own mesh of k-points, that structure's gap is 2.0 eV in r²SCAN.", "No moments survive from a start with parallel spins.", "The band gap is indirect, from Γ to L. The least direct gap lies at Γ."]}, "run_times": {"relaxation_and_ground_state": ["r²SCAN single point, 2 runs (15 atoms): 9 s (240 k-points) and 15 s (4×4×4 k-mesh, spin-polarised) on 4 vCPUs (Intel Xeon 6975P-C).", "r²SCAN relaxation (15 atoms, 4×4×4 k-mesh, 6 steps): 28 s on 4 vCPUs (Intel Xeon Platinum 8259CL).", "r²SCAN single point with band energies, 2 runs (15 atoms, 4×4×4 k-mesh): 7 s (bands at 25 k-points) and 9 s (bands at 39 k-points) on 4 vCPUs.", "Together these used 4.5 vCPU-minutes."]}}